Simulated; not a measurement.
{"formula": "ZrTiCoPd", "space_group": "P4mm", "property": "magnetocrystalline anisotropy and orbital moments", "method": {"name": "r²SCAN with spin–orbit coupling, in the projected form, by second variation, summed by tetrahedra", "program": "dft", "known_error": "On 20 ferromagnetic metals in our tests, given their measured structures and orders, it had the measured easy direction for 16 and the anisotropy constant within a factor of two for 10, but another order can reverse its sign. r²SCAN has no unique form for spins that can tilt. On 60 random magnets with small cells, in the DFT code but with smearing, older PAW data and coarser k-meshes, the spin–orbit part in its multicollinear form, which we trust less, differed from the projected form's by a median of 21%, and had the other sign for 6. In the projected form, second variation came within 10% of self-consistent runs for 56 of the 58 of those that had both."}, "notes": ["The anisotropy is for 0 K, and includes the dipolar energy. We haven't tested the orbital moments against measurements.", "The remaining notes are on the crystal's structure and ground state.", "r²SCAN puts the magnetic metals Cr, Fe and Co too low in energy beside many of their compounds, so one that has been made can seem unstable, most of all where that element is among its competing phases.", "r²SCAN can give a metal moments that are too large, or that the real one lacks, and can choose the wrong order."], "caution": "Some of these results are doubtful; see the notes after them.", "structure": {"cell": {"a": 3.007, "c": 6.99}, "sites": [["Zr", "1a", 0, 0, 0], ["Ti", "1a", 0, 0, 0.4611], ["Co", "1b", 0.5, 0.5, 0.2652], ["Pd", "1b", 0.5, 0.5, 0.693]], "relaxed_in": "r²SCAN", "starting_structure": "a calculated one from the Alexandria database"}, "values": {"anisotropy_constant_MJ_per_m3": -0.036, "anisotropy_energy_meV_per_magnetic_atom": -0.014, "easy_plane_at_right_angles_to": "c", "direction_is_clear_of_the_k_point_error": false, "spin_magnetisation_T": 0.15, "orbital_moments_μB": {"spins along c": {"Zr": -0.002, "Ti": -0.007, "Co": 0.047, "Pd": 0.0}, "spins along a": {"Zr": 0.003, "Ti": -0.004, "Co": 0.046, "Pd": 0.007}}}, "ground_state": {"method": "r²SCAN", "program": "dft", "energy_above_hull_meV_per_atom": 87, "magnetic_order": "ferromagnetic"}, "notes_on_the_results": {"notes": ["Spin–orbit coupling is added to the collinear state by second variation. In r²SCAN the spin moments within atomic spheres are Zr 0.03, Ti −0.28, Co 1.33, Pd −0.05 μB.", "The spins come out lying in the plane at right angles to c. Along c they cost 0.0143 meV per magnetic atom more, so K = −0.0361 MJ/m³, to within about 0.0294 from the k-points and how they are summed. K is too near its error, so which direction is easier isn't settled.", "In meV per magnetic atom, the energy along a less that along c is made of −0.0039 from spin–orbit coupling in second variation with smearing, −0.0008 from removing the smearing and −0.0096 from the dipolar fields between the atoms (without a sample's shape). Half the change in each element's spin–orbit energy is Zr −0.0046, Ti +0.0075, Co −0.0007, Pd −0.0072. That splits what two elements cause together equally between them, and would add up to the first part if second order were exact.", "Orbital moments are means over a site's atoms, projected on orthogonalised (Löwdin) atomic orbitals, in second variation, and positive where parallel to the atom's spin.", "The anisotropy field 2|K|/M would be 0.62 T, but no field, magnetic hardness or energy product is given as a value, since K's sign isn't settled.", "The elements' parts nearly cancel, so second variation may be far off a self-consistent result.", "The dipolar part is summed over the spin density of the run without spin–orbit coupling. It leaves out each atom's field on itself, taking an atom to be all the points that lie nearest to it. With touching spheres as the atoms, it would be −0.0097 meV per magnetic atom, in place of −0.0096.", "In its projected form, r²SCAN sees the spin density only along the direction that is being tested, so a tilt of the spins away from that direction has no exchange field.", "The finest k-mesh has 4,608 points. The directions' energies are summed on it by tetrahedra, which have no smearing but converge more slowly with the k-mesh. The density, the spin and orbital moments and the elements' shares have a Gaussian smearing of 0.1 eV. The PAW data and the cutoff, of 561 eV, are the defaults of the DFT code."]}, "run_times": {"this_property": ["r²SCAN single point (4 atoms, 576 k-points, spin-polarised): 31 s on 4 vCPUs (Intel Xeon).", "NumPy and SciPy, dipolar sum over the spin density: 2 s on 4 vCPUs (Intel Xeon).", "r²SCAN single point with force-theorem magnetic anisotropy, continued from the converged state (4 atoms, 576 k-points, 4,608-point k-mesh for the non-self-consistent bands, spin-polarised): 3.6 min on 4 vCPUs (Intel Xeon).", "Together these used 17 vCPU-minutes."]}}